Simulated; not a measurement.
{"formula": "CsRbNa2S2", "space_group": "P4mm", "property": "refractive index and optical absorption", "method": {"name": "r²SCAN+rVV10 by independent particles, moved to HSE06's gap, without excitons, local fields, phonons or spin–orbit coupling", "program": "dft", "known_error": "In our tests on 54 crystals with direct gaps over 1.2 eV, it missed the refractive index measured below the gap by 3% on average, while Abbe numbers were about a quarter too high, and absorption near the edge was often only half the measured."}, "notes": ["The onsets share the error of HSE06's gap. In our tests on 150 semiconductors to which it gave 1 to 4 eV, HSE06 missed the measured gap by 0.3 eV on average, and was up to about 1 eV too narrow in ionic ones.", "The remaining notes are on the crystal's structure and ground state.", "The gap in r²SCAN+rVV10 is typically 20 to 30% too narrow, by our tests."], "values": {"refractive_index_at_long_wavelengths": 1.89, "electronic_permittivity": 3.58, "refractive_index_at_589_nm": 1.96, "refractive_index_at_589_nm_by_polarisation": {"across c": 1.96, "along c": 1.98}, "birefringence_at_long_wavelengths": 0.021, "birefringence_at_589_nm": 0.023, "abbe_number": 17, "onset_of_direct_absorption_at_1_per_μm_eV": 3.59, "onset_above_band_gap_eV": 0.14, "onset_of_direct_absorption_at_10_per_μm_eV": 4.26, "direct_absorption_at_589_nm_per_μm": 0, "efficiency_of_an_ideal_solar_cell_0.5_μm_thick_by_direct_absorption_percent": 0.8}, "structure": {"cell": {"a": 4.714, "c": 7.684}, "sites": [["Cs", "1a", 0, 0, 0], ["Rb", "1b", 0.5, 0.5, 0.2974], ["Na", "2c", 0.5, 0, 0.6449], ["S", "1a", 0, 0, 0.4463], ["S", "1b", 0.5, 0.5, 0.8426]], "relaxed_in": "r²SCAN+rVV10", "starting_structure": "a calculated one from the Open Quantum Materials Database"}, "ground_state": {"method": "r²SCAN+rVV10", "program": "dft", "energy_above_hull_meV_per_atom": 6, "magnetic_order": "none"}, "notes_on_the_results": {"notes": ["Every transition is moved up by 0.48 eV, which makes the least direct gap 3.56 eV, as in HSE06. The band gap in HSE06 is 3.45 eV, and without phonons nothing is absorbed between the two.", "The transition across r²SCAN+rVV10's least direct gap, at Γ, is allowed: its Kane energy 2|p|²/m is 3.87 eV, as a mean over polarisations (5.8 across c and 0.00 along c). That is summed over the 2 transitions within about 0.03 eV of the lowest.", "Some polarisation reaches 1 per μm at 3.58 eV, and at 3.74 eV all of them do, a spread of 0.17 eV. By axis, it is first reached at 3.58 eV across c and 3.74 eV along c.", "Up to 11 eV, the mean ε₂, smoothed by 0.1 eV, has peaks of 4.3 at 5.4 eV and 6.1 at 6.1 eV."]}, "run_times": {"this_property": ["HSE06 single point with band energies (6 atoms, 75 k-points, bands at 5 k-points): 24 s on 16 vCPUs (Intel Xeon).", "r²SCAN+rVV10 single point with independent-particle optics (6 atoms, 100 k-points, 50-point k-mesh for the optics, 55 bands, k·p interpolation between the k-points): 37 s on 4 vCPUs (Intel Xeon).", "r²SCAN+rVV10 single point with independent-particle optics (6 atoms, 100 k-points, 1 k-point for the optics, 14 empty bands): 25 s on 4 vCPUs (Intel Xeon).", "Together these used 11 vCPU-minutes."]}}